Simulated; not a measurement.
{"formula": "Ca2Rh4Sn3Sb", "space_group": "P-4m2", "property": "optical response and colour of a metal", "method": {"name": "r²SCAN", "program": "dft", "known_error": "In our tests on 21 metals, its reflectance near 633 nm missed the measured one by 4 percentage points in the median, but by 19 to 28 in copper, TiN and AuAl₂, and in an earlier test by 38 in VN."}, "notes": ["The spectrum is that of independent particles, without local fields or spin–orbit coupling. The free electrons' damping isn't calculated, but taken as 0.1 eV. The transitions between bands are smeared by 0.1 eV, and their lifetimes, which would smooth peaks and dips, are left out.", "A reflectance is a flat surface's at normal incidence, and the colour is that of its mirror reflection in daylight. They and ε are means over polarisations. The film is free-standing and has that mean ε, and the sunlight is AM1.5G. The sphere is far smaller than the wavelength, and a value for a range is a mean over photon energy.", "The lowest plasmon is taken as the first energy at which ε₁ rises through zero with an ε₂ under 2, or under 5 if that zero is sharp. The strongest peak of energy loss can lie far higher. Over 8 eV ε₁ often grazes zero, so the plasmon can be many eV wide, and another zero could have counted. Its energy hasn't been tested against measurement."], "values": {"unscreened_plasma_energy_of_free_electrons_eV": 3.64, "least_unscreened_plasma_energy_over_polarisations_eV": 2.72, "polarisation_of_plasmon_and_onset": "across c", "lowest_plasmon_eV": 13.82, "interband_onset_eV": null, "reflectance_percent": {"450 nm": 41, "550 nm": 52, "633 nm": 62, "650 nm": 63}, "permittivity_at_633_nm": {"ε1": -7.6, "ε2": 11}, "interband_ε2": {"0.5 eV": 75, "0.75 eV": 46, "1 eV": 36, "1.25 eV": 33, "1.5 eV": 25, "2 eV": 11, "3 eV": 8.0, "5 eV": 6.3}, "plasmonic_quality_−ε1/ε2_at_633_nm": 0.68, "colour_CIELAB": {"L*": 78, "a*": 3, "b*": 12, "C*": 12}, "sunlight_absorbed_by_an_opaque_piece_percent": 39, "daylight_through_a_10_nm_film_percent": 40, "width_of_hyperbolic_range_eV": 0.0, "absorption_of_a_small_sphere_in_water_um2_per_um3": {"400 to 700 nm": 28, "700 to 1350 nm": 5.0}, "mean_interband_ε2_from_800_to_2500_nm": 40}, "structure": {"cell": {"a": 4.479, "c": 10.642}, "sites": [["Ca", "2g", 0, 0.5, 0.2426], ["Rh", "1a", 0, 0, 0], ["Rh", "1b", 0.5, 0.5, 0], ["Rh", "2g", 0, 0.5, 0.6286], ["Sn", "1c", 0.5, 0.5, 0.5], ["Sn", "2g", 0, 0.5, 0.8725], ["Sb", "1d", 0, 0, 0.5]], "relaxed_in": "r²SCAN", "starting_structure": "a calculated one from the Alexandria database"}, "ground_state": {"method": "r²SCAN", "program": "dft", "energy_above_hull_meV_per_atom": 33, "magnetic_order": "none"}, "notes_on_the_results": {"notes": ["The free electrons' plasma energy is 3.64 eV (4.0 across c and 2.7 along c). The plasmon is given for light polarised across c, where the crystal conducts best. That polarisation's ε₁ first rises through zero at 2.84 eV, but with an ε₂ of 7.9 that is too damped to count as a plasmon. The lowest zero that is sharp, or has little loss, is the plasmon at 13.82 eV.", "For light polarised across c, the ε₂ of the transitions between bands is already over 1 at 0.3 eV, the lowest energy that is looked at, so no onset is given. A clear window, in which it stays under 1 just above the plasmon, is looked for only where the plasmon lies under 5 eV.", "At 633 nm, by axis, ε is −5.9 + 12i across c and −11 + 9.8i along c. Depending on the polarisation, it reflects 57% across c and 70% along c, a contrast of 13 points.", "The absorption of a small sphere of it in water has no strong, clear peak between 0.5 and 5 eV. The sphere's plasmon needs ε₁ near −3.5 and a small ε₂.", "From 5.84 eV to 6.90 eV, ε₁ is negative for one polarisation and positive for another, and that is the widest of several such stretches. But to count as hyperbolic it has to be larger in size than ε₂ in both, and no such range is 0.05 eV wide. Within that stretch it comes nearest at 6.32 eV, where ε is −0.40 + 6.3i across c and 0.35 + 5.0i along c."]}, "run_times": {"this_property": ["r²SCAN single point with independent-particle optics (10 atoms, 294 k-points, 147-point k-mesh for the optics, 167 bands, k·p interpolation between the k-points): 1.9 min on 4 vCPUs (AMD EPYC)."]}}